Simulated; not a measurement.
{"formula": "In2GeTe4", "space_group": "I-4", "property": "spin–orbit splittings at the band edges", "method": {"name": "r²SCAN with spin–orbit coupling", "program": "dft", "known_error": "In our tests on 11 semiconductors with no atom heavier than tellurium, r²SCAN's split-off energies were typically 5% under the measured ones (in Carrier and Wei, arXiv:cond-mat/0403409), while its gaps are usually too narrow, and its spin splittings have had only one test against measurement (Sakano et al., arXiv:1205.3005)."}, "notes": ["The bands, and so the gap, were made self-consistent with spin–orbit coupling, with no atom moved.", "Coordinates of k are in the reciprocal axes of the conventional cell.", "The remaining notes are on the crystal's structure and ground state.", "Without spin–orbit coupling, a narrow gap in r²SCAN+rVV10 of a compound of Sb, Te, Hg or Tl can be too wide as well as too narrow."], "values": {"r²SCAN_gap_without_the_coupling_eV": 0.77, "r²SCAN_gap_with_the_coupling_eV": 0.71, "valence_top_at": "near k = (0.08, 0.35, 0)", "conduction_bottom_at": "near k = (0.49, 0.5, 0.01)", "valence_spin_splitting_meV": 93, "conduction_spin_splitting_meV": 5, "conduction_spin_splitting_coefficient_α_eV_Å": 0.24}, "structure": {"cell": {"a": 6.387, "c": 12.404}, "sites": [["In", "2a", 0, 0, 0], ["In", "2c", 0, 0.5, 0.25], ["Ge", "2b", 0, 0, 0.5], ["Te", "8g", 0.2203, 0.7337, 0.8598]], "relaxed_in": "r²SCAN+rVV10", "starting_structure": "a calculated one from the Open Quantum Materials Database"}, "ground_state": {"method": "r²SCAN+rVV10", "program": "dft", "energy_above_hull_meV_per_atom": 111, "magnetic_order": "none"}, "notes_on_the_results": {"notes": ["Without the coupling, neither edge is a threefold level that lies clear of the other bands, so no split-off energy is given.", "Spins at the valence edge: the band's two branches lie 93 meV apart. The edge is a valley away from the k-points at which time reversal makes them meet, so it has no linear coefficient. Of such points the band comes nearest to the edge at the zone-boundary point k = (0.5, 0, 0.5), 59 meV lower, near which its branches part by 2αk, with α of 0.37 eV Å roughly along [1 −2 −1], 0.24 along [2 3 −1], and 0.09 at right angles to both.", "Spins at the conduction edge: the band's two branches lie 5.1 meV apart. The edge lies 0.012 Å⁻¹ from the zone-boundary point k = (0.5, 0.5, 0), where time reversal makes them meet, and 1.0 meV lower than the band there. Near that point they part by 2αk, with a linear coefficient α of 0.24 eV Å roughly along [1 0 0], 0.10 along [0 0 1], and next to nothing at right angles to both. The spins mix Rashba's pattern with a radial one. Their component along any one axis makes up at most 88% of their squared length, with each direction of k weighted by its splitting squared. By the same measure, Rashba's pattern makes up 38%. The points that are equivalent to it, or nearly, have other axes, and over them all the share is 44%."]}, "run_times": {"this_property": ["r²SCAN single point, 2 runs (7 atoms): 6 s (36 k-points) and 12 s (144 k-points) on 4 vCPUs (AMD EPYC).", "r²SCAN single point with band energies, 4 runs (7 atoms, 5×5×5 k-mesh): from 7 s (bands at 15 k-points) to 29 s (bands at 77 k-points) on 4 vCPUs (AMD EPYC), summing to 88 s.", "r²SCAN+SOC single point with band energies (7 atoms, 75 k-points, with a search for the band edges over many further k-points): 38 s on 16 vCPUs (AMD EPYC).", "Together these used 17 vCPU-minutes."]}}